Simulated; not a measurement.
{"formula": "CeS", "space_group": "Fm-3m", "property": "relaxed structure and ground state", "method": {"name": "PBEsol", "program": "dft", "in_general": "The crystal is relaxed with density functional theory in a plane-wave PAW code, using PBEsol, a GGA functional, with spin. DFT starts from a learned potential's guess (PET-MAD or PET-OMat) where that lies near the starting structure, and from the starting structure too where the guess goes far. A few collinear magnetic orders are tried wherever a moment survives, and the relaxation keeps the starting symmetry unless such an order lowers it. All this is at 0 K, for perfectly ordered crystals, without zero-point energy, spin–orbit coupling, a Hubbard U or long-range dispersion forces."}, "notes": ["Ce's 4f electrons are in the valence. Functionals often place such levels poorly, and we haven't tested PBEsol on them."], "structure": {"cell": {"a": 5.601}, "sites": [["Ce", "4a", 0, 0, 0], ["S", "4b", 0.5, 0.5, 0.5]], "relaxed_in": "PBEsol", "starting_structure": "a measured one from the Crystallography Open Database", "before_relaxation": {"space_group": "Fm-3m", "cell": {"a": 5.778}, "sites": [["Ce", "4a", 0, 0, 0], ["S", "4b", 0.5, 0.5, 0.5]]}}, "values": {"volume_Å3_per_atom": 21.97, "density_g_per_cm3": 6.51, "formation_energy_eV_per_atom": -2.09, "band_gap_eV": 0.0, "magnetic_order": "none"}, "measured": ["Measured at an unlisted temperature: a = 5.778 Å (Wyckoff, Crystal Structures, volume 1, 1963; COD 9008614). The relaxed volume is 8.9% smaller."], "notes_on_the_results": {"notes": ["Relaxed CeS: space group Fm-3m, 2 atoms in the primitive cell, 21.97 Å³ per atom, 6.51 g/cm³", "Neighbours: Ce has 6 S at 2.80 Å and 12 Ce at 3.96 Å [CeS₆ octahedron]. S has 6 Ce at 2.80 Å.", "Formation energy: −2.090 eV per atom, from fcc Ce (space group Fm-3m) and orthorhombic S₈ (space group Fddd).", "Magnetism: no moments. No lower state came from starting with parallel or opposed spins. The first, coarse run had moments, which died in the relaxation.", "Band gap (PBEsol): none, so it is a metal. The density of states at the Fermi level, averaged over about 0.1 eV, is 1.64 per eV per atom."]}, "run_times": {"this_calculation": ["PBEsol single point, 8 runs: from 1 s (2 atoms, 11×11×11 k-mesh, light settings) to 35 s (4 atoms, 864 k-points, spin-polarised, light settings) on 4 vCPUs, summing to 70 s.", "PBEsol relaxation, 3 runs (2 atoms): from 5 s (17×17×17 k-mesh, 4 steps) to 12 s (2,000 k-points, spin-polarised, 6 steps) on 4 vCPUs (AMD EPYC), summing to 28 s.", "PBEsol single point with band energies (2 atoms, 1,024 k-points, bands at 177 k-points): 3 s on 4 vCPUs (Intel Xeon).", "Together these used 6.7 vCPU-minutes."]}}